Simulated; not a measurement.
{"formula": "Cs3As", "space_group": "P6_3cm", "property": "formation and cohesive energy", "units": {"formation energy": "eV per atom", "cohesive energy": "eV per atom"}, "notes": ["The measured volume is a single paper's, mostly at room temperature, and other papers' can differ from it by 1 or 2%.", "These energies are for 0 K, without zero-point motion, and without spin–orbit coupling unless their method names it.", "The starting structure is a measured one from the Crystallography Open Database, with 24 atoms in the primitive cell.", "A method without structure_from relaxed the crystal itself. Its time sums all of its runs on this crystal, with any search of magnetic orders. A method with structure_from starts from that ground state, whose runs its time leaves out, and so does one with relaxed_again_from, which then relaxes the crystal by its own method. Runs on elements and free atoms, which many crystals share, are mostly left out too. Machines differ, so like runs' times can differ severalfold. K-points are counted before symmetry."], "calculated": {"the local density approximation": [{"method": "LDA", "program": "our DFT code", "notes": ["Its PAW files were made for PBE, and in tests two programs' LDA formation energies typically differed by 0.01 eV per atom, and by 0.02 in oxides."], "values": {"formation energy": -0.38}, "volume_above_measured_percent": -10.8, "vCPU_hours": 0.92, "longest_run": "Our DFT code, LDA relaxation (24 atoms, 4×4×4 k-mesh, 7 steps): 72 s on 16 vCPUs (Intel Xeon)"}], "GGAs": [{"method": "AM05", "program": "VASP 6.6.1", "values": {"formation energy": -0.232}, "volume_above_measured_percent": 2.6}, {"method": "BLYP", "program": "our DFT code", "values": {"formation energy": -0.296}, "volume_above_measured_percent": 20.2, "vCPU_hours": 1.2, "longest_run": "Our DFT code, BLYP single point (24 atoms, 18 k-points, spin-polarised): 2.7 min on 4 vCPUs (Intel Xeon)"}, {"method": "PBE", "program": "VASP 6.6.1", "values": {"formation energy": -0.271}, "volume_above_measured_percent": 7.8}, {"method": "PBE", "program": "our DFT code", "values": {"formation energy": -0.265}, "volume_above_measured_percent": 7.8, "vCPU_hours": 0.71, "longest_run": "Our DFT code, PBE single point (24 atoms, 48 k-points, light settings): 83 s on 4 vCPUs (Intel Xeon)"}, {"method": "PBEsol", "program": "our DFT code", "values": {"formation energy": -0.3}, "volume_above_measured_percent": -3.3, "vCPU_hours": 1.2, "longest_run": "Our DFT code, PBEsol single point (24 atoms, 4×4×4 k-mesh, light settings): 1.7 min on 4 vCPUs (Intel Xeon)"}, {"method": "PBEsol", "program": "VASP 6.6.1", "values": {"formation energy": -0.306}, "volume_above_measured_percent": -3.4}, {"method": "revPBE", "program": "our DFT code", "values": {"formation energy": -0.205}, "volume_above_measured_percent": 16.9, "vCPU_hours": 1.0, "longest_run": "Our DFT code, revPBE single point (24 atoms, 3×3×3 k-mesh, spin-polarised, light settings): 2.1 min on 4 vCPUs (Intel Xeon)"}, {"method": "RPBE", "program": "our DFT code", "values": {"formation energy": -0.191}, "volume_above_measured_percent": 19.7, "vCPU_hours": 0.96, "longest_run": "Our DFT code, RPBE single point (24 atoms, 18 k-points, spin-polarised): 2.6 min on 4 vCPUs (Intel Xeon)"}], "GGAs with dispersion forces": [{"method": "BEEF-vdW", "program": "VASP 6.6.1", "values": {"formation energy": -0.288}, "volume_above_measured_percent": 13.1}, {"method": "optB86b-vdW", "program": "VASP 6.6.1", "values": {"formation energy": -0.384}, "volume_above_measured_percent": -2.6}, {"method": "optB88-vdW", "program": "VASP 6.6.1", "values": {"formation energy": -0.42}, "volume_above_measured_percent": -0.8}, {"method": "PBE+D3", "program": "our DFT code", "values": {"formation energy": -0.297}, "volume_above_measured_percent": 0.1, "vCPU_hours": 0.9, "longest_run": "Our DFT code, PBE+D3 single point (24 atoms, 4×4×4 k-mesh, light settings): 1.8 min on 4 vCPUs (Intel Xeon)"}, {"method": "rev-vdW-DF2", "program": "VASP 6.6.1", "values": {"formation energy": -0.355}, "volume_above_measured_percent": -1.0}, {"method": "revPBE+D3", "program": "our DFT code", "values": {"formation energy": -0.241}, "volume_above_measured_percent": 2.9, "vCPU_hours": 1.6, "longest_run": "Our DFT code, revPBE+D3 single point with band energies (24 atoms, 3×3×3 k-mesh, bands at 39 k-points): 3.0 min on 16 vCPUs (Intel Xeon)"}, {"method": "rVV10", "program": "VASP 6.6.1", "values": {"formation energy": -0.379}, "volume_above_measured_percent": 1.4}, {"method": "vdW-DF-cx", "program": "VASP 6.6.1", "values": {"formation energy": -0.368}, "volume_above_measured_percent": -4.3}, {"method": "vdW-DF2", "program": "VASP 6.6.1", "values": {"formation energy": -0.404}, "volume_above_measured_percent": 14.2}, {"method": "vdW-DF3-opt2", "program": "VASP 6.6.1", "values": {"formation energy": -0.366}, "volume_above_measured_percent": -2.6}], "meta-GGAs": [{"method": "LAK", "program": "VASP 6.6.1", "values": {"formation energy": -0.382}, "volume_above_measured_percent": 4.7}, {"method": "MS2", "program": "VASP 6.6.1", "values": {"formation energy": -0.305}, "volume_above_measured_percent": 1.1}, {"method": "revTPSS", "program": "VASP 6.6.1", "notes": ["In our tests this functional took one or more elements, which it isn't run on, to energies that seem too low by over 0.1 eV per atom. A compound could do the same."], "values": {"formation energy": -0.313}, "volume_above_measured_percent": 2.9}, {"method": "r²SCAN", "program": "our DFT code", "values": {"formation energy": -0.418, "cohesive energy": 1.65}, "volume_above_measured_percent": 2.2, "vCPU_hours": 1.4, "longest_run": "Our DFT code, r²SCAN single point (24 atoms, 18 k-points, spin-polarised): 3.7 min on 4 vCPUs (Intel Xeon)", "notes_on_the_results": {"notes": ["Its formation energy is from bcc Cs (space group Im-3m) and black As (space group Cmce, not its usual form)."]}}, {"method": "r²SCAN", "program": "VASP 6.6.1", "values": {"formation energy": -0.418, "cohesive energy": 1.65}, "volume_above_measured_percent": 2.2, "notes_on_the_results": {"notes": ["Its formation energy is from bcc Cs (space group Im-3m) and black As (space group Cmce, not its usual form)."]}}, {"method": "r²SCAN", "program": "ABINIT 10.8.3", "values": {"formation energy": -0.408}, "volume_above_measured_percent": 3.3, "notes_on_the_results": {"notes": ["Its formation energy is from bcc Cs (space group Im-3m) and black As (space group Cmce, not its usual form)."]}}, {"method": "r²SCAN+D3", "program": "our DFT code", "values": {"formation energy": -0.444}, "volume_above_measured_percent": -1.3, "vCPU_hours": 1.2, "longest_run": "Our DFT code, r²SCAN+D3 single point (24 atoms, 18 k-points, spin-polarised): 3.7 min on 4 vCPUs (Intel Xeon)"}, {"method": "r²SCAN+D4", "program": "our DFT code", "values": {"formation energy": -0.41}, "volume_above_measured_percent": 0.8, "vCPU_hours": 0.7, "longest_run": "Our DFT code, r²SCAN+D4 single point (24 atoms, 3×3×3 k-mesh, light settings): 90 s on 4 vCPUs (Intel Xeon)"}, {"method": "r²SCAN+rVV10", "program": "our DFT code", "values": {"formation energy": -0.465, "cohesive energy": 1.81}, "volume_above_measured_percent": -2.8, "vCPU_hours": 0.67, "longest_run": "Our DFT code, r²SCAN+rVV10 single point (24 atoms, 3×3×3 k-mesh, light settings): 82 s on 4 vCPUs (Intel Xeon)"}, {"method": "r²SCAN-L", "program": "VASP 6.6.1", "notes": ["In our tests this functional took one or more elements, which it isn't run on, to energies that seem too low by over 0.1 eV per atom. A compound could do the same."], "values": {"formation energy": -0.38}, "volume_above_measured_percent": 1.6}, {"method": "SCAN", "program": "VASP 6.6.1", "values": {"formation energy": -0.398}, "volume_above_measured_percent": 1.4}], "hybrid functionals": [{"method": "B3LYP", "program": "our DFT code", "values": {"formation energy": -0.345}, "volume_above_measured_percent": 13.9, "vCPU_hours": 2.8, "longest_run": "Our DFT code, r²SCAN single point (24 atoms, 18 k-points, spin-polarised): 3.7 min on 4 vCPUs (Intel Xeon)"}, {"method": "HSE06", "program": "our DFT code", "values": {"formation energy": -0.288}, "volume_above_measured_percent": 4.6, "vCPU_hours": 2.5, "longest_run": "Our DFT code, r²SCAN single point (24 atoms, 18 k-points, spin-polarised): 3.7 min on 4 vCPUs (Intel Xeon)"}, {"method": "HSE06", "program": "VASP 6.6.1", "values": {"formation energy": -0.296}, "volume_above_measured_percent": 4.5}, {"method": "HSE06+D3", "program": "our DFT code", "values": {"formation energy": -0.411}, "volume_above_measured_percent": -7.5, "vCPU_hours": 1.6, "longest_run": "Our DFT code, r²SCAN+rVV10 single point (24 atoms, 3×3×3 k-mesh, light settings): 82 s on 4 vCPUs (Intel Xeon)"}, {"method": "HSEsol", "program": "our DFT code", "values": {"formation energy": -0.336}, "volume_above_measured_percent": -2.8, "vCPU_hours": 5.4, "longest_run": "Our DFT code, HSEsol relaxation (24 atoms, 2×2×2 k-mesh, 5 steps): 5.5 min on 32 vCPUs (AMD EPYC)"}, {"method": "PBE0", "program": "our DFT code", "values": {"formation energy": -0.311}, "volume_above_measured_percent": 4.2, "vCPU_hours": 3.5, "longest_run": "Our DFT code, r²SCAN single point (24 atoms, 18 k-points, spin-polarised): 3.7 min on 4 vCPUs (Intel Xeon)"}, {"method": "r²SCAN0", "program": "our DFT code", "values": {"formation energy": -0.413}, "volume_above_measured_percent": 1.4, "vCPU_hours": 2.6, "longest_run": "Our DFT code, r²SCAN single point (24 atoms, 18 k-points, spin-polarised): 3.7 min on 4 vCPUs (Intel Xeon)"}, {"method": "r²SCANh", "program": "our DFT code", "values": {"formation energy": -0.416}, "volume_above_measured_percent": 2.1, "vCPU_hours": 1.9, "longest_run": "Our DFT code, r²SCAN single point (24 atoms, 18 k-points, spin-polarised): 3.7 min on 4 vCPUs (Intel Xeon)"}]}, "without_a_value": [{"methods": ["OFR2 in VASP"], "why": "Our set-up doesn't run it."}]}